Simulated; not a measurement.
{"formula": "Pd", "space_group": "Fm-3m", "property": "dilute substitutional solute", "of": {"solute": "Al"}, "method": {"name": "r²SCAN supercell, relaxed in a fixed cell and corrected for its strain", "program": "dft", "known_error": "In pure non-magnetic metals, plain r²SCAN missed 22 measured heats of solution by 0.13 eV on average and up to 0.5, 32 changes of volume by 0.6 Å³ and up to 3.8, with transition metals' the worst, and 18 bindings with a vacancy by 0.07 eV and up to 0.2, and all three heats at saturation were 0.3 to 0.7 eV too high; no magnet was checked in this functional."}, "notes": ["One atom of Al took the place of one of Pd in a ferromagnetic supercell of 48 atoms that repeats every 9.6 Å, and the atoms were relaxed in the fixed cell.", "No site between the atoms was calculated. Each relaxation kept its starting symmetry, so a lower form with less would have been missed. Zero-point motion and the entropy of vibrations are left out."], "caution": "The crystal's structure or ground state is in some doubt; see the notes after the results.", "values": {"replaces": "Pd", "heat_of_solution_from_its_element_eV": -2.68, "heat_of_solution_at_saturation_eV": 0.09, "change_of_volume_Å3_per_solute_atom": -2.3}, "structure": {"cell": {"a": 3.912}, "sites": [["Pd", "4a", 0, 0, 0]], "relaxed_in": "r²SCAN", "starting_structure": "a measured one from the Crystallography Open Database"}, "ground_state": {"method": "r²SCAN", "program": "dft", "energy_above_hull_meV_per_atom": 0, "magnetic_order": "ferromagnetic"}, "notes_on_the_results": {"notes": ["Its heat of solution is −2.68 eV, counted from fcc Al (space group Fm-3m), so dissolving it gives off heat. At saturation the heat is 0.09 eV, with a chemical potential, counted from the element at 0 K, of −2.78 eV for Al, in equilibrium with solid Pd₅Al from the Materials Project. The higher that is, the less dissolves.", "Relaxing moves the nearest atoms: 12 Pd by 0.04 Å inwards on average. By the cell's stress and the host's bulk modulus, each atom of Al would shrink the crystal by 2.3 Å³, or 15% of a mean atom's volume. The Al has next to no moment. It changes the crystal's net moment by −2.95 μB.", "The remaining notes are on the crystal's structure and ground state.", "Learned potentials relaxed some other structures of this formula and put them higher, and DFT didn't calculate them, so one may still be lower.", "DFT often gives a metal weak moments that the real one lacks, so this one's may not be real."]}, "run_times": {"this_property": ["Choice of a supercell: 4 s on 16 vCPUs (AMD EPYC).", "r²SCAN single point, 3 runs (1 atom, 10,368 k-points, spin-polarised): 42 to 52 s each on 4 vCPUs (AMD EPYC), summing to 2.3 min.", "r²SCAN single point (48 atoms, 6×6×6 k-mesh, spin-polarised): 6.2 min on 16 vCPUs (AMD EPYC).", "r²SCAN relaxation in a fixed cell, 2 runs (48 atoms, 3×3×3 k-mesh, spin-polarised): 75 s (3 steps) and 92 s (4 steps) on 16 vCPUs (AMD EPYC).", "Together these used 2.6 vCPU-hours.", "Its runs, timed or not, include those on the perfect crystal, but not any shared ones behind its elements' energies and its competing phases."]}}